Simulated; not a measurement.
{"formula": "Y3ScO6", "space_group": "Cmc2_1", "property": "point defect", "of": {"defect": "interstitial O"}, "method": {"name": "HSE06 supercell at one k-point, with the atoms held where r²SCAN left them after a search in PBEsol, and corrected for its size", "program": "VASP 6.6.1, with our DFT code for the band gap and the permittivities, and pydefect 0.10.1 for the correction"}, "notes": ["Charges from +2 to −2 were calculated, in a supercell of 80 atoms whose images lie 10.5 Å apart. There, at one mean-value k-point, away from Γ, VASP relaxed 18 defect structures with PBEsol, and then, with r²SCAN, the best at each charge that the defect held. A relaxation stops, often at its first step in the second functional, once it is predicted to gain under 4 meV more in the first or 8 meV in the second, and that gain is counted. One that runs out of steps may have up to 50 meV left. The size correction (after Kumagai and Oba) uses a static permittivity of 14.4 to 17.9 by axis.", "Each charge's spin was chosen at a k-point that splits degenerate levels, and in PBEsol unless another came close there, so a higher one may be the true one. Only its likeliest places were calculated, so a lower one may have been missed. Only the nearest neighbours are listed, so longer bonds may be left out.", "The remaining notes are on the crystal's structure and ground state.", "The gap in r²SCAN is typically 20 to 30% too narrow, by our tests."], "caution": "Some of these results are doubtful; see the notes after them.", "values": {"host_band_gap_eV": 5.39, "stable_charges": [2, 1, 0, -2], "transition_levels": [{"charges": "+2/+1", "above_valence_band_eV": 0.72, "below_conduction_band_eV": 4.67}, {"charges": "+1/0", "above_valence_band_eV": 0.82, "below_conduction_band_eV": 4.58}, {"charges": "0/-2", "above_valence_band_eV": 2.0, "below_conduction_band_eV": 3.4}]}, "structure": {"cell": {"a": 8.909, "b": 10.938, "c": 5.533}, "sites": [["Y", "4a", 0, 0.1028, 0], ["Y", "8b", 0.1998, 0.3874, 0.053], ["Sc", "4a", 0, 0.3388, 0.57], ["O", "4a", 0, 0.2775, 0.2254], ["O", "4a", 0, 0.4825, 0.8346], ["O", "8b", 0.1557, 0.2477, 0.7494], ["O", "8b", 0.1608, 0.0147, 0.2743]], "relaxed_in": "r²SCAN", "starting_structure": "a calculated one from the Alexandria database"}, "ground_state": {"method": "r²SCAN", "program": "our DFT code", "energy_above_hull_meV_per_atom": 66, "magnetic_order": "none"}, "notes_on_the_results": {"notes": ["VASP then ran HSE06 on five of the defect's structures and on the perfect cell, with the atoms held. Those are the states that were stable in r²SCAN or might become so, and the hybrid hasn't tested any other charge. The valence-band top is the perfect cell's highest level, moved by r²SCAN's step from its k-point to the true top, and the gap of 5.4 eV is HSE06's by our DFT code.", "As the Fermi level rises through the gap, the defect's charge goes from +2 to +1, then 0, then −2. (+2/+1) lies 0.72 eV above the valence-band top and 4.67 eV below the conduction-band bottom. (+1/0) lies 0.82 eV above the valence-band top and 4.58 eV below the conduction-band bottom. (0/−2) lies 2.00 eV above the valence-band top and 3.40 eV below the conduction-band bottom. It takes more than one electron at once (negative U), and there the charge −1 lies 0.16 eV higher.", "Counting from the valence-band top, the study from r²SCAN's energies, in the same gap, has (+2/+1) at 0.49 eV; (+1/0) at 0.99 eV; (0/−1) at 1.88 eV; (−1/−2) at 1.92 eV.", "At a charge of −2, it has 1 Sc at 2.04 Å, 3 Y at 2.20 to 2.39 Å and 1 O at 2.47 Å, and one O atom has moved 1.2 Å away from it. At a charge of 0, it has 1 O at 1.51 Å. At a charge of +1, with one unpaired electron and 80% of the atoms' spin on two O, it has 1 O at 1.49 Å. At a charge of +2, it has 2 O at 1.51 Å.", "At a charge of +2, HSE06 leaves a force of 1.6 eV/Å, net of any in the perfect cell, on an atom, so that state might gain up to some tenths of an eV by relaxing.", "The charge +1 is stable by only 0.05 eV, which is within this method's error, so it may not be stable at all. In the study in r²SCAN, the last hole at a charge of +2 is bound hardly more deeply, if at all, than one that traps itself in the perfect crystal, which gains 0.55 eV with its self-interaction avoided. So it may belong or pass to the host, and that charge may not be stable. HSE06 often makes so wide a gap too narrow, by a few tenths of an eV or, in the widest, by over 2 eV, so levels may lie further from one edge or both than is given, and one just inside the true gap may be missed.", "The remaining notes are on the crystal's structure and ground state.", "The crystal lies 66 meV per atom above another structure of this formula, one built by analogy with a form of Ho₃ScO₆, in space group R-3."], "on_the_method": {"known_error": "This sort of defect wasn't checked systematically, but donors' levels deeper than 0.1 eV were 0.3 eV from measured ones on average, and anion vacancies' 0.5 eV."}}, "run_times": {"this_property": ["Our DFT code, r²SCAN single point (20 atoms, 36 k-points): 12 s on 4 vCPUs (AMD EPYC).", "Our DFT code, HSE06 single point with band energies (20 atoms, 36 k-points, bands at 3 k-points): 87 s on 16 vCPUs (AMD EPYC).", "Our DFT code, r²SCAN single point with band energies (20 atoms, 64 k-points, bands at 4 k-points): 14 s on 4 vCPUs (AMD EPYC).", "Our DFT code, r²SCAN DFPT Γ-point phonons, permittivity and Born charges with their ground state (20 atoms, 36 k-points, further k-points of its own for the field's response): 52 s on 16 vCPUs (AMD EPYC).", "pydefect, finite-size charge corrections, 19 runs: 2 to 3 s each on 4 vCPUs, summing to 46 s.", "Its runs, timed or not, include those on the perfect crystal, and the semilocal search for the defect's structures."]}}